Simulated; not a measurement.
{"fragment": "CH3C(CH2)NC(CH3)N", "formula": "C5H8N2", "face": "NiAl(110)", "about": "Part of a network of reactions for the thermal atomic layer deposition of NiAl on itself. The slab was cut from the crystal at rev-vdW-DF2's lattice (a = 2.881 Å), and is 6.2 Å thick, with its lowest 50% of atoms held and Al and Ni outermost. In rev-vdW-DF2 it had the lowest surface energy of 8 endings of 5 low-index faces that aren't polar, each in its smallest cell, at chemical potentials midway between those of the film's equilibria with its two neighbouring solids. In rev-vdW-DF2's tests of this slab with Cl, CO and an adatom, a finer k-mesh than the energies' moved an energy of adsorption by up to 0.02 eV (1.2%), a wider cell (where the site was the same) by 0.01 eV (1.1%), and more held layers by 0.04 eV (2.9%), where the percentages are of those energies' mean size.", "method": "Plane-wave PAW DFT. rev-vdW-DF2 made the structures and vibrations, from starts that learned potentials proposed, and r²SCAN+rVV10, optB88-vdW and RPBE are single points on those structures. optB88-vdW is close kin to rev-vdW-DF2, so their agreement shows little, and RPBE has no dispersion, so it binds large fragments too weakly. A star marks what is adsorbed. Each fragment is alone in its cell on a clean face, where a film that grows is crowded and rough. Energies are electronic, with no zero-point energy unless they say so. The slab is Al32Ni32, with its lowest 32 atoms held, in a cell of 0.94 nm² by 25 Å, with a dipole correction. Its k-mesh is 2×2 shifted for structures and 3×3 for energies, which are extrapolated from a Gaussian smearing of 0.2 eV. Each energy had a search for lower electronic states. rev-vdW-DF2's also tested for a magnet, and the other methods have spin only where it found one. Free molecules and solids were relaxed in rev-vdW-DF2 too, in cells and meshes of their own, and each method has one cutoff for them and the slab. Atoms count as bonded within 1.22 times the sum of their covalent radii plus 0.1 Å, and hollows of different stacking aren't told apart. Wavenumbers are with the slab held still, so by the reduced mass the stretch of a bond to one of its atoms is too low, by up to about half where that atom is much the lighter.", "search": "The learned potential PET-MAD relaxed 112 starts, which were made by docking it at random sites. It then tried 96 changes to the lowest. Another learned potential relaxed 144 more starts. DFT relaxed 5 of the proposed structures.", "known_errors": ["Against 9 binding energies of H, O and small molecules on Ru, Rh and Ir, derived from measurements, the mean absolute error was 0.33 eV (29% of the mean size) in rev-vdW-DF2, 0.49 (43%) in r²SCAN+rVV10, 0.33 (29%) in optB88-vdW and 0.29 (25%) in RPBE. In rev-vdW-DF2, all of them were too strong. RPBE's error is mostly that of NH₃ and two alkanes, which it binds too weakly or not at all. In rev-vdW-DF2, 7 differences between them of over 0.2 eV (0.61 on average) were 25% off, and 100% had the right sign. So rev-vdW-DF2 missed our pass mark (0.2 eV and 25%, with differences under 50% off and 85% right in sign). Trends between faces are barely tested. No measured case had a halogen, a precursor or a large ligand, or was on Mo or a compound.", "A random 75 early fragments were searched again, about three times as hard and from another seed. In rev-vdW-DF2 that found a state over 0.1 eV lower (3% of a mean formation energy) in 6 of them, by at most 0.8 eV. The larger ones among them had had about 50 to 65 starts on PET-MAD, where later ones have 112."], "first_starts_that_became_something_else_on_PET-MAD": {"CH3C(CH2)N* + CH3CN*": 3, "cyclo[C(CH3)CH2NC(CH3)N]*": 1}, "formation_energy_eV": {"reaction": "5 CH4(g) + 2 NH3(g) → CH3C(CH2)NC(CH3)N* + 9 H2(g)", "rev-vdW-DF2": 4.79, "r²SCAN+rVV10": 5.47, "optB88-vdW": 4.56, "RPBE": 6.97, "range": "2.41 eV, 44% of their mean size (0.91 eV without RPBE)", "signs": "agree"}, "in_rev-vdW-DF2": {"bonded": "N to 1 Al; N to 1 Al and 2 Ni", "bonds_to_the_slab_Å": {"N9–Al(s)": [2.0], "N15–Al(s)": [1.87], "N15–Ni(s)": [1.99, 2.08]}, "own_bonds_Å": {"C1–C4": 1.34, "C4–C5": 1.5, "C4–N9": 1.42, "N9–C10": 1.34, "C10–C11": 1.5, "C10–N15": 1.35}, "bader_charge_e": -1.4, "bader_charges_e": {"C1": -0.05, "C4": 0.33, "C5": 0.02, "N9": -1.38, "C10": 1.0, "C11": 0.02, "N15": -1.52}, "work_function_eV": {"clean": 4.89, "with_it": 3.99}, "d_band_centre_of_the_bonded_atoms_when_clean_eV": -1.53, "largest_move_of_a_slab_atom_Å": 0.23, "poses_and_their_eV_above_it_on_the_structures_mesh": [["N to 1 Al; N to 1 Al and 2 Ni", 0.0], ["C to 1 Ni (×2); N to 1 Al; N to 1 Al and 2 Ni", 0.07], ["C to 1 Al; N to 1 Al; C to 1 Ni; N to 1 Al and 2 Ni", 0.18]], "structure_Å": "C1 0.00 0.00 3.66; H2 1.02 0.17 3.31; H3 -0.39 0.67 4.42; C4 -0.76 -0.98 3.14; C5 -2.19 -1.22 3.53; H6 -2.84 -1.17 2.63; H7 -2.54 -0.47 4.25; H8 -2.32 -2.23 3.95; N9 -0.30 -1.83 2.11; C10 0.86 -2.51 2.15; C11 1.70 -2.67 3.38; H12 1.97 -3.73 3.48; H13 1.18 -2.31 4.28; H14 2.63 -2.09 3.27; N15 1.25 -3.14 1.02; Al(s) -0.91 -1.61 0.22; Al(s) 2.60 -4.04 0.10; Ni(s) -0.08 -4.00 -0.19; Ni(s) 1.73 -1.52 -0.19"}, "run_times": ["a search for a fragment's poses with the learned potential PET-MAD (79 atoms): 603 s on 16 vCPUs (AMD EPYC).", "relaxations with a learned potential, and not DFT (79 atoms): 22 s on one shared H100.", "rev-vdW-DF2 relaxation of a slab, 6 runs (64 to 79 atoms): 23 to 479 s each on 16 vCPUs (AMD EPYC, Intel Xeon).", "rev-vdW-DF2 single point on a slab, with a search for lower electronic states, 3 runs (64 to 79 atoms): 12 to 270 s each on 16 vCPUs (AMD EPYC, Intel Xeon).", "r²SCAN+rVV10 single point on a slab, with a search for lower electronic states, 2 runs (64 to 79 atoms): 68 to 142 s each on 16 vCPUs (AMD EPYC, Intel Xeon).", "optB88-vdW single point on a slab, with a search for lower electronic states, 2 runs (64 to 79 atoms): 25 to 32 s each on 16 vCPUs (AMD EPYC).", "RPBE single point on a slab, with a search for lower electronic states, 2 runs (64 to 79 atoms): 17 to 25 s each on 16 vCPUs (AMD EPYC).", "rev-vdW-DF2 force constants of an adsorbate by finite differences in the DFT code, 3 runs (79 atoms): 282 to 779 s each on 16 vCPUs (AMD EPYC, Intel Xeon)."]}